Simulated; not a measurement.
{"formula": "Mn2Ni4GaAl", "space_group": "P4/mmm", "property": "optical response and colour of a metal", "method": {"name": "r²SCAN", "program": "dft", "known_error": "In our tests on 21 metals, its reflectance near 633 nm missed the measured one by 4 percentage points in the median, but by 19 to 28 in copper, TiN and AuAl₂, and in an earlier test by 38 in VN."}, "notes": ["The spectrum is that of independent particles, without local fields or spin–orbit coupling. The free electrons' damping isn't calculated, but taken as 0.1 eV. The transitions between bands are smeared by 0.1 eV, and their lifetimes, which would smooth peaks and dips, are left out.", "A reflectance is a flat surface's at normal incidence, and the colour is that of its mirror reflection in daylight. They and ε are means over polarisations. The film is free-standing and has that mean ε, and the sunlight is AM1.5G. The sphere is far smaller than the wavelength, and a value for a range is a mean over photon energy.", "These are the figures of the magnetic order that is given, and can change much with that order. The plasma energy and colour can be far off if the moments are false.", "The lowest plasmon is taken as the first energy at which ε₁ rises through zero with an ε₂ under 2, or under 5 if that zero is sharp. The strongest peak of energy loss can lie far higher. Over 8 eV ε₁ often grazes zero, so the plasmon can be many eV wide, and another zero could have counted. Its energy hasn't been tested against measurement.", "The remaining notes are on the crystal's structure and ground state.", "r²SCAN can give a metal moments that are too large, or that the real one lacks, and can choose the wrong order."], "structure": {"cell": {"a": 3.927, "c": 6.223}, "sites": [["Mn", "1a", 0, 0, 0], ["Mn", "1d", 0.5, 0.5, 0.5], ["Ni", "4i", 0, 0.5, 0.2485], ["Ga", "1b", 0, 0, 0.5], ["Al", "1c", 0.5, 0.5, 0]], "relaxed_in": "r²SCAN", "starting_structure": "a calculated one from the Open Quantum Materials Database"}, "values": {"unscreened_plasma_energy_of_free_electrons_eV": 6.61, "least_unscreened_plasma_energy_over_polarisations_eV": 6.03, "polarisation_of_plasmon_and_onset": "along c", "lowest_plasmon_eV": 16.31, "interband_onset_eV": null, "reflectance_percent": {"450 nm": 44, "550 nm": 47, "633 nm": 47, "650 nm": 48}, "permittivity_at_633_nm": {"ε1": 0.64, "ε2": 13}, "interband_ε2": {"0.5 eV": 11, "0.75 eV": 8.7, "1 eV": 8.4, "1.25 eV": 7.5, "1.5 eV": 9.1, "2 eV": 13, "3 eV": 9.0, "5 eV": 7.4}, "colour_CIELAB": {"L*": 74, "a*": -3, "b*": 3, "C*": 4}, "sunlight_absorbed_by_an_opaque_piece_percent": 40, "daylight_through_a_10_nm_film_percent": 32, "width_of_hyperbolic_range_eV": 0.0, "absorption_of_a_small_sphere_in_water_um2_per_um3": {"400 to 700 nm": 21, "700 to 1350 nm": 7.9}, "mean_interband_ε2_from_800_to_2500_nm": 8.6}, "ground_state": {"method": "r²SCAN", "program": "dft", "energy_above_hull_meV_per_atom": 0, "magnetic_order": "ferromagnetic"}, "notes_on_the_results": {"notes": ["The free electrons' plasma energy is 6.61 eV (6.0 across c and 7.6 along c). The plasmon is given for light polarised along c, where the crystal conducts best. That polarisation's ε₁ first rises through zero at 2.07 eV, but with an ε₂ of 8.0 that is too damped to count as a plasmon. The lowest zero that is sharp, or has little loss, is the plasmon at 16.31 eV.", "Up to 8 eV, the mean ε₂ of the transitions between bands has local peaks of 14 at 2.3 eV and 15 at 3.9 eV. For light polarised along c, the ε₂ of the transitions between bands is already over 1 at 0.3 eV, the lowest energy that is looked at, so no onset is given. A clear window, in which it stays under 1 just above the plasmon, is looked for only where the plasmon lies under 5 eV.", "At 633 nm, by axis, ε is 2.0 + 16i across c and −2.1 + 6.9i along c. Depending on the polarisation, it reflects 48% across c and 44% along c, a contrast of 4 points.", "Between 0.5 and 5 eV, a small sphere of it in water absorbs with its most prominent peak at 2.90 eV, where its cross-section for each volume is 27 μm² per μm³ and ε is 0.88 + 9.0i for the polarisation that absorbs most. By 5 eV that cross-section has risen further, to 70. The sphere's plasmon needs ε₁ near −3.5 and a small ε₂.", "From 1.53 eV to 2.06 eV, ε₁ is negative for one polarisation and positive for another, and that is the widest of several such stretches. But to count as hyperbolic it has to be larger in size than ε₂ in both, and no such range is 0.05 eV wide. Within that stretch it comes nearest at 1.80 eV, where ε is 2.3 + 15i across c and −5.6 + 6.2i along c."]}, "run_times": {"this_property": ["r²SCAN single point with independent-particle optics (8 atoms, 968 k-points, 62 empty bands, k·p interpolation between the k-points, spin-polarised): 34 min on 4 vCPUs (AMD EPYC)."]}}